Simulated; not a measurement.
{"formula": "Hf3ZrNi2", "space_group": "Fmm2", "property": "Bader charges", "method": {"name": "r²SCAN, with Bader's analysis of the density", "program": "our DFT code", "known_error": "In our tests on over 100 crystals, our DFT code's and VASP's mean charges of an element differed by 0.01 e in the median, and by about 0.3 e at most, in perchlorates, where our DFT code's match a calculation with all the electrons."}, "notes": ["Sites are numbered by element in the order of the structure's list, and are given only where an element's atoms differ by 0.05 e or more.", "A Bader charge is not an oxidation state: in a salt it's usually smaller, and in an alloy it also counts how the atoms share the space.", "Our own script averages the atoms' charges, and gives any maximum of the density on a bond between two like atoms of a non-metal or metalloid to those atoms.", "Electrons between the atoms, as in an electride, count as an atom's unless the density has a maximum there.", "The values leave out spin–orbit coupling."], "values": {"mean_charges_e": {"Hf": 0.73, "Zr": 0.85, "Ni": -1.53}, "charges_of_unlike_sites_e": {"Hf1": 0.65, "Hf2": 0.78}, "mean_basin_volumes_Å3": {"Hf": 18.1, "Zr": 17.2, "Ni": 17.8}}, "structure": {"cell": {"a": 5.217, "b": 9.274, "c": 8.86}, "sites": [["Hf", "4a", 0, 0, 0], ["Hf", "8c", 0, 0.162, 0.3324], ["Zr", "4a", 0, 0, 0.6669], ["Ni", "8b", 0.25, 0.25, 0.0814]], "relaxed_in": "r²SCAN", "starting_structure": "a calculated one from the Open Quantum Materials Database"}, "ground_state": {"method": "r²SCAN", "program": "our DFT code", "energy_above_hull_meV_per_atom": 26, "magnetic_order": "none"}, "run_times": {"this_property": ["Our DFT code, r²SCAN single point with Bader charges (6 atoms, 864 k-points): 72 s on 4 vCPUs (AMD EPYC)."]}}